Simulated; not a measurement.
{"formula": "Zn2SnO4", "space_group": "P4_122", "property": "a dopant's or impurity's charge states, levels and formation energy", "of": {"defect": "Sc on Sn's site"}, "series": ["Guests on Sn's site in Zn2SnO4 (P4_122)", "Sc on Sn's site in different crystals"], "results": {"r²SCAN": {"method": {"name": "r²SCAN supercell at one k-point, searched from several starting structures in PBEsol, corrected for its size, and set against HSE06's band edges, with the energies of the states that are stable or nearly so from a larger supercell of 280 atoms", "program": "VASP 6.6.1 for the supercells and the alignment of the band edges, and our DFT code for the host's permittivities, gap in HSE06 and competing phases, with our own scripts for the search, the relaxations and the size correction", "known_error": "As it's run here, 23 levels of single acceptors were 0.20 eV from measured ones on average, or 48% of their mean depth, and mostly too deep. It gave no value for 1 more, which may be the harder ones. The tests of the method as it's run here weren't blind: the calculation, and our rules for which values count, were refined after results on those cases had been seen, though nothing was fitted to them. With earlier builds and no larger supercell, a blind test missed our pass mark on 15 acceptors, whose depths were 0.20 eV from measured ones on average (75% of the mean depth), and mostly too large. Localised holes have come out as much as 0.8 eV too deep, which for Zn in Ga₂O₃ was 108% of the measured depth. Formation energies were checked only for 8 interstitial 3d metals in Si, and were 0.43 eV (16%) from measured ones on average, and mostly too low.", "formation_energies": "They are VASP's, all raised by 0.02 eV, which is our DFT code's difference from it on single points at a charge of −1, each with its own elements. That is because VASP's PAW files here are lighter."}, "values": {"host_band_gap_in_HSE06_eV": 3.27, "stable_charges": [1, 0, -1], "transition_levels": [{"charges": "+1/0", "above_valence_band_eV": null, "below_conduction_band_eV": null}, {"charges": "0/-1", "rests_on": "the carrier's orbital in the distorted cell without it, which avoids self-interaction", "above_valence_band_eV": 0.94, "below_conduction_band_eV": 2.33, "kind": "hole localised at the defect"}], "formation_energy_with_fermi_level_at_valence_band_top_eV": {"+1": 1.41, "0": 2.0, "-1": 2.94}, "formation_energy_with_fermi_level_in_mid_gap_eV": 1.31, "growth_for_these_energies": {"favours_the_defect": "most", "chemical_potentials_from_elements_at_0_K_eV": {"Sc": -8.01, "Sn": -3.41}, "in_equilibrium_with": ["the phases into which the crystal would decompose, in its place", "O₂ gas at 1000 K and 1 bar", "solid SnO₂ from the Materials Project", "solid Sc₂O₃ from the Materials Project"]}, "unpaired_electrons": {"+1": 0, "0": 1, "-1": 0}, "further_charges_may_be_stable": true}, "bader_charges": {"method": "Bader's partition of r²SCAN's density in our DFT code, on VASP's structures and spins, in units of e. They are usually much smaller than formal charges.", "by_the_cell's_charge": {"+1": {"guest": 2.07, "atom_that_it_replaces": 2.53, "nearest_neighbours": [{"element": "O", "count": 6, "mean_charge": -1.12, "in_the_perfect_crystal": -1.31}]}, "−1": {"guest": 2.1, "atom_that_it_replaces": 2.53, "nearest_neighbours": [{"element": "O", "count": 6, "mean_charge": -1.33, "in_the_perfect_crystal": -1.31}]}}}, "second_code": {"method": "Our DFT code repeated the stable states in r²SCAN as single points on VASP's structures and spins, with its own PAW files and its own energies of the elements. It then searched each for a lower electronic state, with the spin free and the atoms held. The structures, the band edges, any change in a larger supercell and any hydrogen-like estimate are taken from the first calculation, so those aren't checked. For a localised carrier only the closed shell at its structure was repeated, since its energy is taken from that.", "levels_above_valence_band": {"(0/−1)": {"VASP_eV": 0.94, "dft_eV": 0.92, "difference_as_percent_of_the_gap": -0.7}}, "formation_energy_from_the_elements_in_mid_gap": {"VASP_eV": -3.3, "dft_eV": -3.29}, "search_by_charge": {"+1": "It found no state more than 0.05 eV lower.", "−1": "It found no state more than 0.05 eV lower."}}}, "HSE06": {"method": {"name": "HSE06 supercell at one k-point, with the atoms relaxed from where r²SCAN left them after a search in PBEsol, and also from where the other hybrid did, and corrected for its size, with r²SCAN's changes of energy in a larger supercell of 280 atoms", "program": "Our DFT code, after the semilocal runs in VASP 6.6.1, with our own scripts for the search, the relaxations and the size correction", "known_error": "As it's run here, 22 levels of single acceptors were 0.12 eV from measured ones on average, or 29% of their mean depth. It gave no value for 2 more, which may be the harder ones. The tests of the method as it's run here weren't blind: the calculation, and our rules for which values count, were refined after results on those cases had been seen, though nothing was fitted to them. It usually binds a localised hole less deeply than the study in r²SCAN does."}, "values": {"host_band_gap_eV": 3.31, "stable_charges": [1, -1], "transition_levels": [{"charges": "+1/-1", "above_valence_band_eV": 0.91, "below_conduction_band_eV": 2.41}], "further_charges_may_be_stable": true}}, "DD-RSH-CAM": {"method": {"name": "DD-RSH-CAM supercell at one k-point, with the atoms relaxed from where r²SCAN left them after a search in PBEsol, and corrected for its size, with r²SCAN's changes of energy in a larger supercell of 280 atoms", "program": "Our DFT code, after the semilocal runs in VASP 6.6.1, with our own scripts for the search, the relaxations and the size correction", "known_error": "As it's run here, 20 levels of single acceptors were 0.53 eV from measured ones on average, or 122% of their mean depth, and mostly too deep. We count that as a miss. It gave no value for 4 more, which may be the harder ones. The tests of the method as it's run here weren't blind: the calculation, and our rules for which values count, were refined after results on those cases had been seen, though nothing was fitted to them. Localised holes have come out over 1 eV too deep, which for Li in MgO is over 150% of the measured depth."}, "values": {"host_band_gap_eV": 4.78, "stable_charges": [1, -1], "transition_levels": [{"charges": "+1/-1", "above_valence_band_eV": 2.0, "below_conduction_band_eV": 2.77}], "further_charges_may_be_stable": true}}}, "formation_energy_from_the_elements_in_mid_gap": {"about": "The guest comes from its element at 0 K, and any atom that it replaces returns to its own, so no compound limits their chemical potentials. The Fermi level is in the middle of HSE06's gap, and each method has its own lowest charge there. The elements have r²SCAN's structures and magnetic orders in each method, but for weak moments and moves worth under 0.05 eV, and any change that r²SCAN found in a larger supercell is added in each. Unless it's noted otherwise, the r²SCAN and rev-vdW-DF2 values are VASP's, shifted by our DFT code's difference from it on single points in r²SCAN. The HSE06 value comes from the same code and supercells as its levels, with no dispersion forces. The rev-vdW-DF2 value comes from single points in VASP on r²SCAN's structures and spins, at each charge within 0.5 eV of the lowest in r²SCAN. HSE06's and rev-vdW-DF2's formation energies haven't been checked against measurements. HSE06's value rests on elemental Sc, and a hybrid is poorly suited to a metal with partly filled d bands.", "r²SCAN": {"program": "VASP, shifted towards our DFT code", "charge": -1, "energy_eV": -3.29}, "HSE06": {"program": "our DFT code", "charge": -1, "energy_eV": -3.47, "by_charge_with_fermi_level_at_valence_band_top_eV": {"+1": -3.63, "−1": -1.82}}, "rev-vdW-DF2": {"program": "VASP, shifted towards our DFT code", "charge": -1, "energy_eV": -3.23}, "agreement": {"on_the_sign": "they agree", "spread_eV": 0.24, "spread_as_percent_of_the_mean_size": 7}}, "explaining_quantities": {"about": "These are for the first supercell, and the charges that came out stable, except those whose energy is only an estimate. Each functional relaxes from the last one's structure, and stops once it's predicted to gain under 8 meV more (16 in r²SCAN, after its first step), so distances may be a few hundredths of an Å off its own minimum, or still the last one's. One k-point can split bonds that should be equal, by as much as 6% for a soft centre in a narrow gap, and so a splitting of that size doesn't show a real distortion. A guest's move off its site may be false too. Orbitals are Kohn–Sham ones at the supercell's one k-point, which misses the band edges, and count from that functional's own valence-band top with no correction for the cell's charge, so they aren't transition levels. The nearest atoms needn't all be bonded.", "host_band_edges_on_r²SCAN's_structure_with_the_mean_potentials_aligned": {"r²SCAN": {"valence_band_top_eV": 0.0, "conduction_band_bottom_eV": 2.01}, "HSE06": {"valence_band_top_eV": -0.96, "conduction_band_bottom_eV": 2.31}}, "host_static_permittivity_in_r²SCAN_principal_values": [10.9, 10.9, 10.9], "r²SCAN": {"moments_and_shares": "within VASP's atomic spheres", "nearest_atoms_of_the_replaced_atom_Å": {"O": [2.04, 2.04, 2.08, 2.08, 2.11, 2.11]}, "by_charge": {"+1": {"nearest_atoms_Å": {"O": [2.04, 2.04, 2.11, 2.11, 2.11, 2.11]}, "guest_off_its_site_Å": 0.27, "largest_move_of_a_host_atom_Å": 0.81, "the_cell's_moment_μB": 0, "highest_filled_orbital": {"eV": -0.04, "percent_on_the_guest": 0}, "lowest_empty_orbital": {"eV": 2.7, "percent_on_the_guest": 1}}, "0": {"nearest_atoms_Å": {"O": [2.09, 2.11, 2.14, 2.14, 2.17]}, "guest_off_its_site_Å": 0.04, "largest_move_of_a_host_atom_Å": 0.12, "percent_of_the_trapped_carrier_on_the_guest": 0}, "-1": {"nearest_atoms_Å": {"O": [2.05, 2.05, 2.13, 2.13, 2.2, 2.2]}, "guest_off_its_site_Å": 0.05, "largest_move_of_a_host_atom_Å": 0.05, "the_cell's_moment_μB": 0, "highest_filled_orbital": {"eV": 0.15, "percent_on_the_guest": 0}, "lowest_empty_orbital": {"eV": 2.84, "percent_on_the_guest": 0}}}}, "HSE06": {"moments_and_shares": "Hirshfeld's and Voronoi's, in our DFT code", "nearest_atoms_of_the_replaced_atom_Å": {"O": [2.07, 2.07, 2.1, 2.1]}, "by_charge": {"+1": {"nearest_atoms_Å": {"O": [2.09, 2.09, 2.1, 2.1]}, "guest_off_its_site_Å": 0.25, "largest_move_of_a_host_atom_Å": 0.83, "the_cell's_moment_μB": 0, "highest_filled_orbital": {"eV": -0.02, "percent_on_the_guest": 0}, "lowest_empty_orbital": {"eV": 4.0, "percent_on_the_guest": 0}}, "-1": {"nearest_atoms_Å": {"O": [2.11, 2.11, 2.18, 2.18]}, "guest_off_its_site_Å": 0.06, "largest_move_of_a_host_atom_Å": 0.05, "the_cell's_moment_μB": 0, "highest_filled_orbital": {"eV": 0.19, "percent_on_the_guest": 0}, "lowest_empty_orbital": {"eV": 4.13, "percent_on_the_guest": 0}}}}, "DD-RSH-CAM": {"moments_and_shares": "Hirshfeld's and Voronoi's, in our DFT code", "nearest_atoms_of_the_replaced_atom_Å": {"O": [2.01, 2.02, 2.06, 2.06, 2.09, 2.09]}, "by_charge": {"+1": {"nearest_atoms_Å": {"O": [2.02, 2.02, 2.08, 2.08, 2.09, 2.09]}, "guest_off_its_site_Å": 0.24, "largest_move_of_a_host_atom_Å": 0.83, "the_cell's_moment_μB": 0, "highest_filled_orbital": {"eV": 0.01, "percent_on_the_guest": 0}, "lowest_empty_orbital": {"eV": 5.5, "percent_on_the_guest": 0}}, "-1": {"nearest_atoms_Å": {"O": [2.1, 2.11, 2.18, 2.18]}, "guest_off_its_site_Å": 0.05, "largest_move_of_a_host_atom_Å": 0.06, "the_cell's_moment_μB": 0, "highest_filled_orbital": {"eV": 0.23, "percent_on_the_guest": 0}, "lowest_empty_orbital": {"eV": 5.63, "percent_on_the_guest": 0}}}}}, "structure": {"host": {"relaxed_in": "r²SCAN", "relaxed_by": "our DFT code", "cell": {"a": 6.133, "c": 8.615}, "sites": [["Zn", "4a", 0, 0.225, 0], ["Zn", "4c", 0.2538, 0.2538, 0.375], ["Sn", "4b", 0.5, 0.2339, 0], ["O", "8d", 0.0103, 0.2554, 0.7561], ["O", "8d", 0.2574, 0.4776, 0.9901]], "starting_structure": "a calculated one from the Alexandria database"}, "defect_in_r²SCAN": {"supercell_vectors_Å": [[6.133, 6.133, -8.615], [6.133, -6.133, -8.615], [-6.133, 6.133, -8.615]], "the_16_nearest_atoms_from_the_guest_by_charge_Å": {"+1": [["O", -1.6, 1.26, -0.11], ["O", 1.6, 1.26, 0.11], ["O", 0.16, -0.1, 2.1], ["O", -0.16, -0.1, -2.1], ["O", 0.76, -1.97, 0.0], ["O", -0.76, -1.97, 0.0], ["Sn", -1.64, 1.37, -2.21], ["Sn", 1.63, 1.37, 2.21], ["Zn", -3.15, -0.12, -0.06], ["Zn", 3.15, -0.12, 0.06], ["Zn", 1.55, -1.68, 2.2], ["Zn", -1.55, -1.68, -2.2], ["Zn", 1.52, 2.88, -1.1], ["Zn", -1.52, 2.88, 1.09], ["Zn", -1.49, -0.15, 3.24], ["Zn", 1.49, -0.15, -3.24]], "0": [["O", -1.48, -1.38, -0.03], ["O", -0.12, 0.17, -2.08], ["O", 1.57, -1.4, 0.16], ["O", -1.49, 1.53, -0.07], ["O", 0.23, 0.09, 2.13], ["O", 1.55, 1.52, 0.11], ["Zn", -3.0, -0.03, 0.03], ["Zn", -1.64, -1.4, -2.11], ["Zn", 1.63, -1.39, 2.15], ["Zn", 3.08, 0.02, 0.02], ["Sn", -1.6, 1.65, -2.12], ["Sn", 1.67, 1.67, 2.15], ["Zn", -1.52, -2.97, 1.07], ["Zn", 1.55, -2.99, -1.04], ["Zn", 1.5, 0.16, -3.21], ["Zn", -1.47, 0.14, 3.25]], "-1": [["O", 1.53, -1.36, 0.05], ["O", -1.53, -1.36, -0.05], ["O", -0.15, 0.2, -2.11], ["O", 0.15, 0.2, 2.11], ["O", -1.54, 1.57, -0.09], ["O", 1.54, 1.57, 0.09], ["Zn", 1.65, -1.37, 2.12], ["Zn", -1.66, -1.37, -2.12], ["Zn", -3.02, 0.0, 0.02], ["Zn", 3.02, 0.0, -0.01], ["Sn", -1.61, 1.68, -2.13], ["Sn", 1.61, 1.68, 2.14], ["Zn", 1.52, -2.94, -1.07], ["Zn", -1.52, -2.94, 1.07], ["Zn", 1.48, 0.19, -3.21], ["Zn", -1.48, 0.19, 3.22]]}}}, "notes": {"on all the methods": ["Charges from +1 to −1 were calculated, in a supercell of 112 atoms whose images lie 12.2 Å apart. There, at one mean-value k-point, away from Γ, VASP relaxed 34 defect structures with PBEsol, and then, with r²SCAN, the best at each charge that the defect held. A relaxation stops, often at its first step in the second functional, once it is predicted to gain under 4 meV more in the first or 8 meV in the second (16 after its first step), and that gain is counted. One that runs out of steps may have up to 50 meV left. The size correction (after Kumagai and Oba) uses a static permittivity of 10.9. Of the structures in PBEsol, 16 began from random distortions, at charges of +1 and −1, and twelve of these came to no usable end. Where PBEsol left other forms near the best there, the lowest few were relaxed in r²SCAN too. That stage found no clearly lower state that is counted.", "The search didn't go past a charge of +1, at which two O are bonded to each other. Such a state can often take a further hole, so a higher charge may be stable.", "This Sc has no valence electron left to give once the defect's charge is −1, so at +1 the further holes are on the host's atoms.", "Only the nearest neighbours are listed, so longer bonds may be left out.", "Every value leaves out spin–orbit coupling, which in r²SCAN hardly changes the host's gap.", "The host was relaxed with its symmetry kept. On a coarser k-mesh that both codes took, VASP's gap with the supercell's PAW files differs from our DFT code's in HSE06 by −0.052 eV (−1.6%), and in DD-RSH-CAM by −0.070 eV (−1.5%). The conduction-band bottom is set by our DFT code's gap, so depths below it from VASP's cells would change by as much against VASP's own.", "DD-RSH-CAM's share of exact exchange comes from the electronic permittivity in r²SCAN, and wasn't made self-consistent. Fitted to the screening in the random-phase approximation on r²SCAN's bands, its inverse range is 1.46 Å⁻¹.", "The search can still miss a lower structure. In 91 settled defects of a random sample, twelve further random starting structures at each charge that they held lowered the least energy at some Fermi level by over 0.1 eV in 11, in r²SCAN's first supercell. The median of those falls was 0.4 eV (17% of the gap), and the largest 1.9 eV. Counting unstable charges too, 27 of 424 states fell by over 0.1 eV. This record's values include no such further random structures.", "To scale any error here, 0.1 eV is 3.1% of this crystal's gap in HSE06. The tests and other runs of ours that the methods' notes cite mostly used earlier builds of the programs."], "on r²SCAN": ["Aligned by the mean electrostatic potential, HSE06's valence-band top lies 0.96 eV below r²SCAN's, and its conduction-band bottom 0.30 eV above r²SCAN's, whose gap is 2.01 eV with the supercell's settings. Unless it is said below, a deep level stays put while those edges move, so its depth changes by that edge's shift.", "With r²SCAN, VASP also relaxed the states that are stable or nearly so in a larger supercell, of 280 atoms whose images lie 16.2 Å apart, and corrected them likewise. That changed their energies by −0.01 eV at +1, +0.03 eV at 0 with the hole trapped and −0.01 eV at −1. The results include those changes, while the structures and the relaxation that follows a capture are the first cell's. Any other charge takes the change of the nearest one that was repeated without a trapped carrier. Counting from the valence-band top, the first cell alone gave (+1/0) unsettled at 0.56 eV; (0/−1) at 0.98 eV.", "The level (+1/0) isn't settled, since if the localised hole comes out too deep, it comes out too near the valence band. The crossing (+1/−1) doesn't depend on that, and lies 0.77 eV above the valence-band top. At the level (0/−1) the hole is localised on and around one Zn (one with 6 O neighbours). Its energy is taken from the orbital that it empties, in the distorted cell with that orbital filled, since r²SCAN would spread it out, and moves with the valence-band top from r²SCAN to HSE06.", "At a charge of 0 the defect has the localised hole. 31% of its orbital is on one Zn, with 55% in all on four O nearby. The Zn's 6 bonds to O, of 2.06 to 2.21 Å, change by between −0.13 and +0.02 Å.", "These energies put the crystal 7 meV per atom above its competing phases of other formulas, which is within the functional's error, so it is taken as level with them, which narrows the chemical potentials' range or fixes them.", "The following capture's numbers are only for information, and aren't settled, since the carrier is loosely trapped, and in an earlier test in GaN such a one's emission came out 0.8 eV too low, or 23% of its gap. At a charge of 0 the defect can capture an electron from the conduction-band bottom, which frees 2.33 eV. The atoms then move, by 1.5 amu^½ Å in mass-weighted distance, and give 0.69 eV to phonons, so the emission peaks at 1.64 eV. Of that relaxation, 0.26 eV is the correction for the cell's size, mostly for the ions' polarisation beyond it. The motion and its forces are only those within the cell. By the forces that set off that motion, the phonons' mean energy is 62 meV, and so the Huang–Rhys factor is 11. That makes the band 0.49 eV wide at half its height in the cold, and 0.53 eV at 300 K. The two states' parabolas cross 0.98 eV up, which is the classical barrier to capture without light. Any error in HSE06's gap passes into these energies.", "Where Sc has a partly filled d or f shell, its levels are less sure, since r²SCAN misplaces such a shell.", "By this method a hole also traps itself in the perfect crystal, by 0.42 eV, so no more than the rest of its depth binds it to the defect.", "These numbers aren't settled, and are only for information. Counted from the valence-band top, the runs put the level (+1/0) at 0.60 eV.", "O₂ is taken as no richer than at 1000 K and 1 bar, and all else is at 0 K. With the Fermi level less than 0.33 eV below the conduction-band bottom its energy is below zero, so it would form until it had pushed the Fermi level back.", "In GaN, two holes that spread as far over their neighbours as this one still came out about 0.2 eV too deep, or 6% of its gap, in the larger supercell. The charge 0 is stable by only 0.17 eV, which is within this method's error, so it may not be stable at all. HSE06 often makes so wide a gap too narrow, by a few tenths of an eV or, in the widest, by over 2 eV, so levels may lie further from one edge or both than is given, and one just inside the true gap may be missed. The edges' error also passes into the formation energies of charged states, and of those with a shallow or localised carrier.", "The chemical potentials rest on energies at 0 K in r²SCAN, by our DFT code, of the elements, the host and any competing phases, each relaxed within its symmetry and searched for lower magnetic states in small cells. Those phases were picked from lists of known and predicted crystals by earlier calculations and learned potentials' estimates, so one may have been missed. Unmeasured cells that seem to be only the host with a little of the guest weren't counted."], "on HSE06": ["Our DFT code then relaxed the perfect cell and five of the defect's structures in HSE06, on the same lattice. The perfect cell's atoms moved by up to 0.02 Å, which gained 0.13 eV, and the defect's structures were given the same moves beforehand. The valence-band top and the gap of 3.31 eV are HSE06's by our DFT code for the crystal's own cell, whose atoms were relaxed likewise, but on a k-mesh and with its symmetry kept. That widened the gap by 0.04 eV.", "At each structure's end our DFT code searched for a lower electronic state, with the net spin free. The atoms were held in that search, so it can miss a state that is lower only once they have moved. For the states that count it found none more than 0.03 eV lower.", "At a charge of 0 the defect was also relaxed from the structure and spin that it has in DD-RSH-CAM, which gave no clearly lower state that it holds tightly.", "With r²SCAN, VASP also relaxed the states that are stable or nearly so in a larger supercell, of 280 atoms whose images lie 16.2 Å apart, and corrected them likewise. That changed their energies by −0.01 eV at +1, +0.03 eV at 0 and −0.01 eV at −1. HSE06 wasn't run in that cell, and its energies at those charges are given the same changes. Any other charge takes the change of the nearest one that was repeated without a trapped carrier. Where its own hole is spread and not trapped, that state takes the change of the one without it.", "As the Fermi level rises through the gap, the defect's charge goes from +1 to −1. (+1/−1) lies 0.91 eV above the valence-band top and 2.41 eV below the conduction-band bottom. It takes more than one electron at once (negative U), and there the charge 0 lies 0.27 eV higher.", "Counting from the valence-band top, the study from r²SCAN's energies, in HSE06's gap of 3.27 eV on r²SCAN's structure, has (+1/0) unsettled at 0.60 eV; (0/−1) at 0.94 eV. That study's energy at a charge of 0 isn't plain r²SCAN's, whose self-interaction tends to spread a carrier. The trapped hole's energy is taken from its orbital, as calculated in the same structure without that carrier.", "The defect's own relaxation in HSE06 gained 0.04 eV at +1, 0.12 eV at 0 and 0.02 eV at −1. With self-interaction taken out, the study in r²SCAN traps a hole 0.94 eV from the valence-band top, at a charge of 0. Methods can differ by half an eV or more on such a carrier, even on one structure.", "The following capture's numbers are only for information, and aren't settled, since one of its two states isn't counted as stable. At a charge of 0 the defect can capture an electron from the conduction-band bottom, which frees 2.68 eV. The atoms then move, by 2.5 amu^½ Å in mass-weighted distance, and give 1.05 eV to phonons, so the emission peaks at 1.63 eV. Of that relaxation, 0.28 eV is the correction for the cell's size, mostly for the ions' polarisation beyond it. The motion and its forces are only those within the cell. By the forces that set off that motion, the phonons' mean energy is 50 meV, and so the Huang–Rhys factor is 21. That makes the band 0.54 eV wide at half its height in the cold, and 0.62 eV at 300 K. The two states' parabolas cross 0.63 eV up, which is the classical barrier to capture without light. Any error in HSE06's gap passes into these energies. This capture is at the level (0/−1), 0.63 eV above the valence-band top and 2.68 eV below the conduction-band bottom. That isn't among the levels above, since the state at a charge of 0 misses being stable by 0.27 eV where it comes nearest. In that state, with one unpaired electron and 71% of the atoms' spin on one O, it has 6 O at 2.02 to 2.19 Å, where Sn had 6 O at 2.02 to 2.10 Å.", "Where Sc has a partly filled d or f shell, its levels are less sure, since its starting structures and spins come from semilocal functionals, and a hybrid too can misplace such a shell.", "HSE06 often makes so wide a gap too narrow, by a few tenths of an eV or, in the widest, by over 2 eV, so levels may lie further from one edge or both than is given, and one just inside the true gap may be missed."], "on DD-RSH-CAM": ["Our DFT code then relaxed the perfect cell and four of the defect's structures in DD-RSH-CAM, on the same lattice. The perfect cell's atoms moved by up to 0.04 Å, which gained 0.55 eV, and the defect's structures were given the same moves beforehand. The valence-band top and the gap of 4.78 eV are DD-RSH-CAM's by our DFT code for the crystal's own cell, whose atoms were relaxed likewise, but on a k-mesh and with its symmetry kept. That widened the gap by 0.08 eV. DD-RSH-CAM's share of exact exchange falls from 100% at short range to 24% at long range, which is the inverse of the crystal's electronic permittivity, and is half way between at 0.3 Å.", "At each structure's end our DFT code searched for a lower electronic state, with the net spin free. The atoms were held in that search, so it can miss a state that is lower only once they have moved. For the states that count it found none more than 0.03 eV lower.", "With r²SCAN, VASP also relaxed the states that are stable or nearly so in a larger supercell, of 280 atoms whose images lie 16.2 Å apart, and corrected them likewise. That changed their energies by −0.01 eV at +1, +0.03 eV at 0 and −0.01 eV at −1. DD-RSH-CAM wasn't run in that cell, and its energies at those charges are given the same changes. Any other charge takes the change of the nearest one that was repeated without a trapped carrier. Where its own hole is spread and not trapped, that state takes the change of the one without it.", "As the Fermi level rises through the gap, the defect's charge goes from +1 to −1. (+1/−1) lies 2.00 eV above the valence-band top and 2.77 eV below the conduction-band bottom. It takes more than one electron at once (negative U), and there the charge 0 lies 0.11 eV higher.", "Counting from the valence-band top, the study from r²SCAN's energies, in HSE06's gap of 3.3 eV, has (+1/0) unsettled at 0.60 eV; (0/−1) at 0.94 eV. That puts (0/−1) 2.33 eV below HSE06's conduction-band bottom. That study's energy at a charge of 0 isn't plain r²SCAN's, whose self-interaction tends to spread a carrier. The trapped hole's energy is taken from its orbital, as calculated in the same structure without that carrier.", "At a charge of +1, it has 6 O at 2.02 to 2.09 Å, where Sn had 6 O at 2.01 to 2.09 Å, and 2 O atoms have moved 0.8 Å off their sites, and two O have formed a bond of 1.46 Å.", "The defect's own relaxation in DD-RSH-CAM gained 0.06 eV at +1, 0.79 eV at 0 and 0.02 eV at −1. With self-interaction taken out, the study in r²SCAN traps a hole 0.94 eV from the valence-band top, at a charge of 0. Methods can differ by half an eV or more on such a carrier, even on one structure.", "The following capture's numbers are only for information, and aren't settled, since one of its two states isn't counted as stable. At a charge of 0 the defect can capture an electron from the conduction-band bottom, which frees 2.88 eV. The atoms then move, by 3.4 amu^½ Å in mass-weighted distance, and give 1.53 eV to phonons, so the emission peaks at 1.35 eV. Of that relaxation, 0.29 eV is the correction for the cell's size, mostly for the ions' polarisation beyond it. The motion and its forces are only those within the cell. By the forces that set off that motion, the phonons' mean energy is 46 meV, and so the Huang–Rhys factor is 33. That makes the band 0.63 eV wide at half its height in the cold, and 0.74 eV at 300 K. The two states' parabolas cross 0.30 eV up, which is the classical barrier to capture without light. Any error in DD-RSH-CAM's gap passes into these energies. This capture is at the level (0/−1), 1.90 eV above the valence-band top and 2.88 eV below the conduction-band bottom. That isn't among the levels above, since the state at a charge of 0 misses being stable by 0.11 eV where it comes nearest. In that state, with one unpaired electron and 86% of the atoms' spin on one O, it has 6 O at 2.01 to 2.21 Å, where Sn had 6 O at 2.01 to 2.09 Å.", "Where Sc has a partly filled d or f shell, its levels are less sure, since its starting structures and spins come from semilocal functionals, and a hybrid too can misplace such a shell.", "In our tests on oxides of Zn, Cd or main-group metals, DD-RSH-CAM's gap was usually wider than the measured one, in nine of them by 0.7 eV on average. So this gap may be too wide, and levels may lie nearer one edge or both than is given."]}, "run_times": ["HSE06 single point, with a search for lower states, in our DFT code (112 atoms): 18 s on one H100.", "HSE06 relaxation, with a search for lower states, in our DFT code (112 atoms): 21 s on one H200.", "HSE06 band edges of the host in our DFT code (28 atoms): 30 s on 16 vCPUs (AMD EPYC).", "HSE06 relaxation of the host's own cell in our DFT code (28 atoms): 87 s on 8 vCPUs (AMD EPYC).", "HSE06 band edges of the host in our DFT code (28 atoms): 61 s on 8 vCPUs (AMD EPYC).", "HSE06 relaxation, with a search for lower states, in our DFT code, 5 runs (112 atoms): 899 to 7,723 s each on 16 vCPUs (AMD EPYC, Intel Xeon).", "DD-RSH-CAM single point, with a search for lower states, in our DFT code, 2 runs (112 atoms): 282 to 419 s each on 16 vCPUs (AMD EPYC, Intel Xeon).", "DD-RSH-CAM relaxation, with a search for lower states, in our DFT code, 5 runs (112 atoms): 544 to 8,418 s each on 16 vCPUs (AMD EPYC).", "DD-RSH-CAM band edges of the host in our DFT code (28 atoms): 41 s on 16 vCPUs (AMD EPYC).", "DD-RSH-CAM relaxation of the host's own cell in our DFT code (28 atoms): 169 s on 8 vCPUs (Intel Xeon).", "DD-RSH-CAM band edges of the host in our DFT code (28 atoms): 123 s on 8 vCPUs (AMD EPYC).", "HSE06 single point, with a search for lower states, in our DFT code (112 atoms): 160 s on 16 vCPUs (Intel Xeon).", "HSE06 single point of a reference in our DFT code, 2 runs (2 atoms): 22 to 34 s each on 8 vCPUs (AMD EPYC).", "r²SCAN single point, with a search for lower states, in our DFT code, 4 runs (112 atoms): 34 to 69 s each on 16 vCPUs (AMD EPYC, Intel Xeon).", "r²SCAN single point of a reference in our DFT code, 2 runs (2 atoms): 3 to 11 s each on 8 vCPUs (AMD EPYC)."]}